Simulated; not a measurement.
{"formula": "CsV2O4(IO3)3", "space_group": "Ima2", "property": "spin–orbit splittings at the band edges", "method": {"name": "r²SCAN with spin–orbit coupling", "program": "dft", "known_error": "In our tests on 11 semiconductors with no atom heavier than tellurium, r²SCAN's split-off energies were typically 5% under the measured ones (in Carrier and Wei, arXiv:cond-mat/0403409), while its gaps are usually too narrow, and its spin splittings have had only one test against measurement (Sakano et al., arXiv:1205.3005)."}, "notes": ["The bands, and so the gap, were made self-consistent with spin–orbit coupling, with no atom moved.", "Coordinates of k are in the reciprocal axes of the conventional cell.", "The remaining notes are on the crystal's structure and ground state.", "The gap in r²SCAN is typically 20 to 30% too narrow, by our tests."], "structure": {"cell": {"a": 13.883, "b": 10.477, "c": 8.155}, "sites": [["Cs", "4b", 0.25, 0.1087, 0.0002], ["V", "8c", 0.129, 0.0169, 0.492], ["I", "4b", 0.25, 0.7312, 0.2198], ["I", "8c", 0.0075, 0.2446, 0.2661], ["O", "4a", 0, 0, 0.5299], ["O", "4b", 0.25, 0.5134, 0.9118], ["O", "4b", 0.25, 0.6719, 0.4256], ["O", "8c", 0.0198, 0.1661, 0.9524], ["O", "8c", 0.0979, 0.6454, 0.8081], ["O", "8c", 0.1041, 0.123, 0.3005], ["O", "8c", 0.1491, 0.6286, 0.1468], ["O", "8c", 0.1517, 0.1276, 0.6227]], "relaxed_in": "r²SCAN", "starting_structure": "a calculated one from the Materials Project"}, "values": {"r²SCAN_gap_without_the_coupling_eV": 1.78, "r²SCAN_gap_with_the_coupling_eV": 1.77, "valence_top_at": "near k = (0.75, 0, 0)", "conduction_bottom_at": "zone-boundary point k = (1, 0, 0)", "valence_spin_splitting_meV": 2, "conduction_spin_splitting_meV": 0, "conduction_spin_splitting_coefficient_α_eV_Å": "under 0.05"}, "ground_state": {"method": "r²SCAN", "program": "dft", "energy_above_hull_meV_per_atom": 0, "magnetic_order": "none"}, "notes_on_the_results": {"notes": ["Without the coupling, neither edge is a threefold level that lies clear of the other bands, so no split-off energy is given.", "Spins at the valence edge: the band's two branches lie 2.4 meV apart. The edge lies 0.113 Å⁻¹ from the zone-boundary point k = (1, 0, 0), where time reversal makes them meet, and 15 meV higher than the band there. That is more than the splitting, so the edge has been moved by something else, and no linear coefficient describes it. Close to that point the band's branches part by 2αk, with α of 0.11 eV Å along [1 0 0] and next to nothing across it, which doesn't count as the edge's.", "Spins at the conduction edge: the band's two branches lie within 1 meV of each other. Near the zone-boundary point k = (1, 0, 0) they have no splitting that is linear in k, or one with a coefficient under 0.05 eV Å. The fit gives about 0.045, which is too small to be resolved here."]}, "run_times": {"this_property": ["r²SCAN+SOC single point with band energies (38 atoms, 3×3×3 k-mesh, with a search for the band edges over many further k-points): 4.9 min on 16 vCPUs (Intel Xeon)."]}}